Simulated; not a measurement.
{"formula": "K3Pt2O4", "space_group": "Cmcm", "property": "phonon spectrum", "method": {"name": "harmonic phonons by finite displacements in r²SCAN", "program": "The DFT code for the forces and phonopy 4.13 for the interpolation, with our own scripts for the force constants and sums", "known_error": "In our tests on crystals that r²SCAN makes magnetic metals, the highest optical frequency at Γ, without any longitudinal shift, was typically 4% from the measured one and at worst 19% (12 crystals), but it gave a stable ferromagnet (hcp Co) a large imaginary mode in two programs."}, "notes": ["The force constants are from frozen waves at 6 distinct wavevectors, on a superlattice that is at least 11 Å across. The softest waves were calculated again with more k-points.", "The electrons are smeared by 0.15 eV, which weakens any anomaly that comes from the Fermi surface.", "The sums over the modes are given whether or not the crystal survives to each temperature, and leave out anharmonicity, thermal expansion, the electrons' part and the spins' part.", "The k-points can move a metal's low modes far: in our tests a denser mesh raised one by half in one metal, and made a large imaginary one real in another.", "The spectrum is that of this magnetic state, and weak moments that the real metal lacks could hide an instability.", "An instability that the Fermi surface causes between the calculated wavevectors could be missed, as could a weak one to a uniform strain.", "The Debye temperature is that of a Debye spectrum with the same mean frequency, and can lie far from the usual one, which rests on the sound waves.", "The dispersion's lines are in the reciprocal axes of the conventional cell, and run from Γ up to the wave that doubles the primitive cell. A point with * is interpolated, which is least sure for the lowest branches, and can make a real mode imaginary.", "Wavevectors q are in the reciprocal axes of the conventional cell. After ≡ comes the shortest equivalent one.", "The values leave out spin–orbit coupling.", "The remaining notes are on the crystal's structure and ground state.", "The ground state's two gaps alone don't show whether spin–orbit coupling has inverted the bands.", "r²SCAN can choose the wrong magnetic order, or give one to a crystal that really has none."], "caution": "Some of these results are doubtful; see the notes after them.", "values": {"has_imaginary_modes": false, "highest_frequency_cm-1": 601, "optical_frequencies_at_gamma_cm-1": [23, 70, 75, 75, 88, 99, 105, 107, 113, 118, 120, 123, 124, 128, 129, 131, 138, 138, 143, 144, 148, 148, 165, 165, 168, 185, 187, 190, 206, 224, 246, 252, 256, 322, 332, 376, 393, 480, 485, 491, 517, 519, 523, 530, 537, 540, 544, 557, 587, 589, 601], "frequencies_at_zone_boundary_cm-1": {"q = (0, 0, 1/2)": [17, 17, 33, 33, 52, 52, 94, 94, 105, 105, 111, 111, 122, 122, 122, 122, 129, 129, 131, 131, 139, 139, 140, 140, 165, 165, 171, 171, 173, 173, 190, 190, 250, 250, 259, 259, 320, 320, 388, 388, 484, 484, 510, 510, 521, 521, 527, 527, 540, 540, 571, 571, 596, 596], "q = (1/2, 1/2, 0)": [38, 50, 63, 71, 76, 85, 86, 90, 94, 94, 96, 98, 103, 116, 116, 117, 124, 128, 133, 139, 140, 143, 145, 148, 152, 158, 174, 175, 176, 194, 196, 215, 231, 243, 254, 262, 323, 331, 399, 445, 487, 498, 506, 508, 514, 524, 527, 536, 538, 548, 561, 562, 579, 579], "q = (1, 0, 0) ≡ (0, 1, 0)": [39, 41, 68, 75, 75, 82, 88, 88, 97, 97, 99, 103, 104, 105, 109, 126, 130, 132, 133, 134, 136, 138, 141, 148, 149, 164, 174, 174, 188, 188, 192, 203, 227, 245, 256, 260, 329, 339, 371, 389, 478, 488, 492, 519, 520, 522, 523, 540, 541, 544, 559, 577, 584, 584], "q = (1, 0, 1/2) ≡ (0, 1, 1/2)": [49, 49, 50, 50, 78, 78, 94, 94, 102, 102, 105, 105, 112, 112, 121, 121, 127, 127, 132, 132, 139, 139, 146, 146, 167, 167, 167, 167, 170, 170, 193, 193, 253, 253, 261, 261, 327, 327, 384, 384, 484, 484, 512, 512, 520, 520, 529, 529, 541, 541, 569, 569, 581, 581], "q = (1/2, 1/2, 1/2)": [51, 51, 54, 54, 73, 73, 94, 94, 95, 95, 109, 109, 114, 114, 120, 120, 130, 130, 132, 132, 137, 137, 145, 145, 159, 159, 168, 168, 186, 186, 194, 194, 255, 255, 259, 259, 320, 320, 423, 423, 487, 487, 510, 510, 518, 518, 537, 537, 555, 555, 560, 560, 565, 565]}, "dispersion_cm-1": {"(ζ, 0, 0)": {"ζ = 0": [0, 0, 0, 23, 70, 75, 75, 88, 99, 105, 107, 113, 118, 120, 123, 124, 128, 129, 131, 138, 138, 143, 144, 148, 148, 165, 165, 168, 185, 187, 190, 206, 224, 246, 252, 256, 322, 332, 376, 393, 480, 485, 491, 517, 519, 523, 530, 537, 540, 544, 557, 587, 589, 601], "ζ = 1/2*": [36, 44, 64, 68, 80, 84, 85, 89, 96, 96, 98, 101, 103, 111, 117, 120, 121, 128, 133, 135, 138, 145, 145, 146, 152, 160, 168, 185, 185, 189, 190, 216, 231, 243, 253, 261, 323, 331, 400, 445, 488, 498, 505, 510, 513, 524, 527, 536, 538, 548, 559, 562, 580, 580], "ζ = 1": [39, 41, 68, 75, 75, 82, 88, 88, 97, 97, 99, 103, 104, 105, 109, 126, 130, 132, 133, 134, 136, 138, 141, 148, 149, 164, 174, 174, 188, 188, 192, 203, 227, 245, 256, 260, 329, 339, 371, 389, 478, 488, 492, 519, 520, 522, 523, 540, 541, 544, 559, 577, 584, 584]}, "(0, ζ, 0)": {"ζ = 0": [0, 0, 0, 23, 70, 75, 75, 88, 99, 105, 107, 113, 118, 120, 123, 124, 128, 129, 131, 138, 138, 143, 144, 148, 148, 165, 165, 168, 185, 187, 190, 206, 224, 246, 252, 256, 322, 332, 376, 393, 480, 485, 491, 517, 519, 523, 530, 537, 540, 544, 557, 587, 589, 601], "ζ = 1/2*": [25, 27, 54, 56, 71, 78, 80, 83, 96, 102, 106, 109, 110, 113, 114, 125, 130, 131, 133, 134, 141, 143, 144, 148, 148, 164, 168, 171, 175, 190, 198, 205, 226, 245, 254, 258, 325, 336, 373, 391, 479, 487, 492, 518, 519, 523, 526, 539, 541, 544, 558, 582, 587, 592], "ζ = 1": [39, 41, 68, 75, 75, 82, 88, 88, 97, 97, 99, 103, 104, 105, 109, 126, 130, 132, 133, 134, 136, 138, 141, 148, 149, 164, 174, 174, 188, 188, 192, 203, 227, 245, 256, 260, 329, 339, 371, 389, 478, 488, 492, 519, 520, 522, 523, 540, 541, 544, 559, 577, 584, 584]}, "(0, 0, ζ)": {"ζ = 0": [0, 0, 0, 23, 70, 75, 75, 88, 99, 105, 107, 113, 118, 120, 123, 124, 128, 129, 131, 138, 138, 143, 144, 148, 148, 165, 165, 168, 185, 187, 190, 206, 224, 246, 252, 256, 322, 332, 376, 393, 480, 485, 491, 517, 519, 523, 530, 537, 540, 544, 557, 587, 589, 601], "ζ = 1/4*": [9, 15, 22, 28, 52, 73, 80, 93, 100, 109, 110, 113, 119, 121, 121, 124, 128, 129, 130, 138, 138, 142, 142, 142, 156, 165, 165, 166, 181, 188, 191, 192, 237, 251, 256, 257, 320, 327, 380, 393, 479, 490, 495, 518, 520, 521, 527, 534, 540, 542, 562, 581, 592, 600], "ζ = 1/2": [17, 17, 33, 33, 52, 52, 94, 94, 105, 105, 111, 111, 122, 122, 122, 122, 129, 129, 131, 131, 139, 139, 140, 140, 165, 165, 171, 171, 173, 173, 190, 190, 250, 250, 259, 259, 320, 320, 388, 388, 484, 484, 510, 510, 521, 521, 527, 527, 540, 540, 571, 571, 596, 596]}}, "density_of_states": {"bin_width_cm-1": 40, "percent_of_modes": [2, 9, 17, 19, 12, 2, 6, 0, 3, 2, 2, 1, 9, 10, 6, 0]}, "mean_frequency_cm-1": 256, "mean_frequency_by_element_cm-1": {"K": 132, "Pt": 144, "O": 406}, "debye_temperature_of_the_mean_frequency_K": 491, "widest_gap_cm-1": 57, "branch_groups": [{"branches": 32, "range_cm-1": [0, 216], "kinetic_energy_percent": {"K": 56, "Pt": 32, "O": 12}}, {"branches": 4, "range_cm-1": [224, 262], "kinetic_energy_percent": {"O": 88, "Pt": 11}}, {"branches": 2, "range_cm-1": [319, 339], "kinetic_energy_percent": {"O": 77, "Pt": 23}}, {"branches": 2, "range_cm-1": [371, 445], "kinetic_energy_percent": {"O": 98}}, {"branches": 14, "range_cm-1": [477, 601], "kinetic_energy_percent": {"O": 94}}], "zero_point_energy_meV_per_atom": 47.6, "vibrational_free_energy_meV_per_atom": {"50 K": 47, "100 K": 44, "200 K": 27, "298 K": 2, "600 K": -115, "1000 K": -327}, "vibrational_entropy_J_per_K_mol_atoms": {"50 K": 3.4, "100 K": 10.0, "200 K": 20.7, "298 K": 28.7, "600 K": 44.6, "1000 K": 56.9}, "isochoric_heat_capacity_J_per_K_mol_atoms": {"50 K": 6.4, "100 K": 12.5, "200 K": 18.4, "298 K": 21.2, "600 K": 23.8, "1000 K": 24.5}, "isochoric_specific_heat_at_298_K_J_per_g_K": 0.334, "mean_on_site_force_constant_N_per_m": {"K": 43, "Pt": 419, "O": 179}, "rms_displacement_along_one_axis_at_298_K_Å": {"K": 0.127, "Pt": 0.092, "O": 0.115}, "rms_displacement_along_one_axis_at_0_K_Å": {"K": 0.06, "Pt": 0.032, "O": 0.061}, "rms_displacement_by_axis_at_298_K_Å": {"K": {"a": 0.122, "b": 0.128, "c": 0.132}, "Pt": {"a": 0.085, "b": 0.103, "c": 0.086}, "O": {"a": 0.094, "b": 0.144, "c": 0.102}}}, "structure": {"cell": {"a": 6.06, "b": 9.278, "c": 11.522}, "sites": [["K", "4c", 0, 0.2825, 0.25], ["K", "8f", 0, 0.354, 0.5666], ["Pt", "4a", 0, 0, 0], ["Pt", "4c", 0, 0.9163, 0.25], ["O", "16h", 0.2094, 0.0878, 0.6139]], "relaxed_in": "r²SCAN", "starting_structure": "a measured one from the Crystallography Open Database"}, "ground_state": {"method": "r²SCAN", "program": "dft", "energy_above_hull_meV_per_atom": 0, "magnetic_order": "ferromagnetic", "kind_of_order_is_decided_in_this_method": false}, "notes_on_the_results": {"notes": ["The zone's boundary is listed only where a wave doubles the cell. The softest mode there has 66% of its kinetic energy on Pt, 21% on K and 13% on O, and moves the atoms mostly along b.", "It's calculated as a metal, without LO–TO splitting, so if the real crystal has a gap, the top of each band of modes may be too low.", "The forces are those of its calculated ferromagnetic order at 0 K.", "The remaining notes are on the crystal's structure and ground state.", "The magnetic order is undecided, since the lowest states are too close to rank with confidence.", "In r²SCAN, a gap as narrow as this crystal's is often half the real one, or less."]}, "run_times": {"this_property": ["r²SCAN single point, 83 runs (spin-polarised): from 20 s (18 atoms, 128 k-points) to 4.7 min (36 atoms, 192 k-points) on 16 vCPUs (AMD EPYC), summing to 2.0 h.", "phonopy, phonon spectrum and thermal properties from given force constants (18 atoms): 1 s on 4 vCPUs (AMD EPYC).", "phonopy, phonon density of states from given force constants (18 atoms): 1 s on 4 vCPUs (AMD EPYC).", "phonopy, phonon dispersion from given force constants (18 atoms): 2 s on 4 vCPUs (AMD EPYC).", "Together these used 31 vCPU-hours."]}}